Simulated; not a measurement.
{"formula": "Sc3Mg2Pd4", "space_group": "P-3m1", "property": "plasma frequency and Fermi velocity", "method": {"name": "r²SCAN", "program": "The DFT code and BoltzTraP2 26.3.1", "known_error": "In our tests on 28 metals, its plasma frequencies missed the measured ones by 13% in the median and were mostly too high, most of all in the magnets Fe and FeSn, at 1.7 and 2.6 times the measured."}, "notes": ["BoltzTraP2 interpolated the bands from 1095 irreducible k-points. The sums over the Fermi surface are at 300 K, without spin–orbit coupling. The plasma frequency is Drude's, unscreened. All electrons are taken to have one mean free path λ, which isn't calculated. Correlations that make electrons heavier are left out."], "structure": {"cell": {"a": 4.577, "c": 8.794}, "sites": [["Sc", "1a", 0, 0, 0], ["Sc", "2d", "1/3", "2/3", 0.4078], ["Mg", "2d", "1/3", "2/3", 0.789], ["Pd", "2c", 0, 0, 0.3331], ["Pd", "2d", "1/3", "2/3", 0.1007]], "relaxed_in": "r²SCAN", "starting_structure": "a calculated one from the Alexandria database"}, "values": {"plasma_frequency_eV": 3.63, "rms_fermi_velocity_1e5_m_per_s": 3.42, "resistivity_times_mean_free_path_1e-16_ohm_m2": 13.9, "lowest_plasma_frequency_eV": 3.23, "highest_plasma_frequency_eV": 3.81, "resistivity_times_mean_free_path_along_best_axis_1e-16_ohm_m2": 13.1, "resistivity_times_mean_free_path_along_worst_axis_1e-16_ohm_m2": 16.0}, "ground_state": {"method": "r²SCAN", "program": "dft", "energy_above_hull_meV_per_atom": 71, "magnetic_order": "none"}, "notes_on_the_results": {"notes": ["The plasma frequency is 3.81 eV in the ab plane and 3.23 along c, with a root mean square of 3.63. On their own k-mesh, these sums have 0.76 states per eV and atom at the Fermi level.", "The resistivity times λ is 13.1 × 10⁻¹⁶ Ω m² in the ab plane and 16.0 along c, with a harmonic mean of 13.9."]}, "run_times": {"this_property": ["r²SCAN single point with band energies (9 atoms, 375 k-points, bands at 69 k-points): 15 s on 4 vCPUs (AMD EPYC).", "r²SCAN single point with band energies, 6 runs (9 atoms, 375 k-points): from 9 s (bands at 168 k-points) to 20 s (bands at 1,095 k-points) on 16 vCPUs (AMD EPYC), summing to 96 s.", "BoltzTraP2, band interpolation and Boltzmann transport, 4 runs (9 atoms, 6 bands): from 4 s (69 irreducible k-points) to 9 s (1,095 irreducible k-points) on 4 vCPUs (AMD EPYC), summing to 23 s.", "Together these used 28 vCPU-minutes."]}}